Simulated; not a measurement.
{"formula": "VFeP", "space_group": "P2_1/m", "property": "band gap", "method": {"name": "HSE06, without phonons or spin–orbit coupling", "program": "dft", "known_error": "In our tests HSE06 closed several narrow gaps, of up to 0.3 eV, and an optical one of 0.75 eV. A zero can also be false where the real crystal has a lower symmetry."}, "notes": ["The run keeps the crystal's symmetry, so it could miss a gap that needs orbitals or charges to order.", "The remaining notes are on the crystal's structure and ground state.", "r²SCAN puts the magnetic metals Cr, Fe and Co too low in energy beside many of their compounds, so one that has been made can seem unstable, most of all where that element is among its competing phases.", "r²SCAN can give a metal moments that are too large, or that the real one lacks, and can choose the wrong order."], "caution": "Some of these results are doubtful; see the notes after them.", "values": {"band_gap_eV": 0.0}, "structure": {"cell": {"a": 5.857, "b": 3.481, "c": 10.12, "beta": 91.19}, "sites": [["V", "2e", 0.0274, 0.25, 0.2088], ["V", "2e", 0.5309, 0.25, 0.117], ["V", "2e", 0.6507, 0.25, 0.4159], ["Fe", "2e", 0.0059, 0.25, 0.5897], ["Fe", "2e", 0.1438, 0.25, 0.9603], ["Fe", "2e", 0.6354, 0.25, 0.707], ["P", "2e", 0.2289, 0.25, 0.4177], ["P", "2e", 0.2606, 0.25, 0.7526], ["P", "2e", 0.768, 0.25, 0.9207]], "relaxed_in": "r²SCAN", "starting_structure": "a calculated one from the Alexandria database"}, "ground_state": {"method": "r²SCAN", "program": "dft", "energy_above_hull_meV_per_atom": 22, "band_gap_eV": 0.0, "magnetic_order": "antiferromagnetic"}, "notes_on_the_results": {"notes": ["The bands touch, cross or nearly do, so any gap is under 0.05 eV.", "The band edges aren't followed once the gap has closed, so how far the bands overlap or have crossed is unknown.", "The moments change markedly in HSE06: one on Fe is 1.77 μB, against 0.25 μB in r²SCAN.", "In a metal a hybrid usually overstates the moments of d electrons, so the larger moment needn't be the right one.", "The remaining notes are on the crystal's structure and ground state.", "The crystal lies 22 meV per atom above another structure of this formula, one from the Materials Project in space group Pnma."]}, "run_times": {"this_property": ["HSE06 single point with band energies (18 atoms, 72 k-points, bands at 11 k-points, spin-polarised): 97 s on 16 vCPUs (AMD EPYC).", "HSE06 single point (18 atoms, 72 k-points, spin-polarised): 86 s on 16 vCPUs (AMD EPYC).", "Together these used 49 vCPU-minutes."]}}